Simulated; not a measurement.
{"material": "amorphous SiO₂/largely crystalline HfO₂ with an oxide layer of 75% La and 25% Mg", "family": "dipole layers between amorphous silica and largely crystalline hafnia", "design": {"dopant": "La", "codopant": "Mg", "share": 25}, "added_cations_1e14_per_cm2": {"La": 5.44, "Mg": 1.81}, "method": "Learned potentials made this structure. NEP89 quenched the two films, and PET-MAD relaxed them, and then, with every mass set to 25 u, melted the middle of the stack at 5000 K, held it at 3200 K for 4.5 ps, cooled it to 1400 K in 9 ps and then to 100 K, and relaxed it. r²SCAN at 500 eV (PAW, Γ point, dipole correction) then relaxed it for up to 12 steps, towards 0.12 eV/Å. Atoms tagged 0 stayed where the potentials put them, and those tagged 2 moved as one body. The undoped stacks' and crystalline oxides' values were calculated beforehand in the DFT code, with the same PAW files. A threshold shift is the vacuum step of a blank, which is the same stack with a layer of HfO₂, less this stack's.", "check_against_measurements": "This method missed its check: for six elements, differences between mean shifts were 0.32 V off, where 0.25 was allowed and predicting no change gives 0.44. That supports a large change's direction, and not its size. The other quantities are unchecked.", "limits": "There is no silicon channel, gate metal or fixed charge, and the layer was put at the interface by hand. The potentials have no explicit long-range electrostatics. PET-MAD's energies favour large dipoles more than r²SCAN's do, so it probably exaggerates differences between layers. The slab's free faces can set its gap. The melt's height is fixed by an assumed volume for each oxide, which the added thickness mostly repeats.", "note": "This is one small glass. Its step scatters from glass to glass by 0.6 to 1.2 V, depending on the layer, so only the mean of many is a prediction. A state's shares are as the DFT code divides it among the atoms, and another division would give other shares.", "zero_of_the_shifts": "The blank only adds HfO₂ to HfO₂, which should shift nothing, yet its vacuum step lies 0.26 ± 0.05 V from that of the stack with no layer, for an unknown cause. So the zero of these shifts is unsure by about that much, and those from the blank were mostly more negative than the measured ones.", "threshold_shift_of_all_cells_V": {"mean": -0.544, "standard_error": 0.069, "cells": 126, "mean_from_the_stack_with_no_layer": -0.279}, "r2SCAN": {"vacuum_step_hafnia_less_silica_eV": -1.226, "slab_gap_eV": 4.249, "highest_filled_state_shares": {"Si": 0.01, "O": 0.91, "Hf": 0.01, "Mg": 0.0, "La": 0.07}, "lowest_empty_state_shares": {"Si": 0.0, "O": 0.4, "Hf": 0.6, "Mg": 0.0, "La": 0.0}, "threshold_shift_V": -0.795, "largest_force_left_eV_per_angstrom": 0.095, "dopants": {"La": {"effective_coordination_number": 4.96, "oxygen_bond_angstrom": 2.384, "share_of_its_oxygens_on_Si": 0.22, "share_of_its_oxygens_on_Hf": 0.7}, "Mg": {"effective_coordination_number": 4.54, "oxygen_bond_angstrom": 2.037, "share_of_its_oxygens_on_Si": 0.3, "share_of_its_oxygens_on_Hf": 0.8}}, "Si_O_Si_bridges": 45, "oxygens_on_one_Si": 6, "O_O_bonds": 0}, "structure_from_the_learned_potentials": {"cell_angstrom": [10.5, 10.5, 29.0], "elements": "Si O O Si O O Si O O O O O O O O O O O Si Si O Si O O O O Si Si O O Si O O Si Si O Si O Si Si O O O O Si Si O O O O O O O Si Si O O O Si Si Si O O Si O O O Si O O O Si O Hf Hf O Hf O O O Hf O O Hf O O O O O O Hf Hf Hf O O O O Hf O Hf Hf O O Hf Hf O O Hf O Hf Hf O Hf O Hf O Hf O O O O O Hf O O Hf O O O Hf O O O O O O O O O O O Hf O Hf Mg Mg O O O La O O La O La O O La La O O La O", "tags": "1101100101110010011011110110010001000101000001111001001000110110100010101112221221122122211212112222111212211222211211112211221211212112212211121111111111111111111", "positions_angstrom": [[3.57, 9.68, 11.373], [3.588, 6.788, 9.663], [6.627, 9.704, 5.367], [10.136, 0.833, 11.125], [7.671, 6.366, 12.074], [6.718, 4.893, 7.561], [4.509, 2.993, 8.274], [5.89, 2.897, 9.104], [7.6, 8.615, 7.659], [2.386, 2.146, 13.591], [5.211, 5.836, 11.451], [7.058, 9.374, 10.369], [5.556, 5.339, 5.224], [1.045, 4.351, 5.884], [3.963, 9.77, 9.81], [8.348, 3.036, 8.224], [1.243, 9.675, 5.498], [7.382, 4.629, 10.214], [1.039, 6.267, 11.142], [0.204, 8.68, 6.274], [3.369, 10.015, 15.612], [7.684, 9.831, 11.819], [4.0, 0.685, 11.962], [1.01, 7.501, 10.075], [4.457, 6.346, 7.343], [8.533, 0.653, 11.395], [3.92, 6.809, 11.246], [7.862, 9.688, 6.444], [9.864, 2.401, 6.187], [0.906, 4.797, 10.391], [4.021, 10.445, 8.383], [7.293, 3.114, 5.776], [2.915, 6.08, 5.25], [1.063, 3.228, 9.909], [3.371, 5.82, 8.406], [4.822, 3.277, 6.694], [7.117, 3.914, 8.804], [0.129, 10.115, 10.161], [1.555, 5.878, 6.14], [6.722, 5.971, 10.851], [3.652, 4.265, 8.823], [3.831, 10.454, 5.263], [1.917, 5.953, 7.721], [3.85, 1.557, 8.473], [6.113, 4.17, 6.222], [3.194, 2.161, 12.157], [6.678, 6.996, 9.595], [10.34, 6.518, 12.218], [6.539, 10.295, 12.847], [1.891, 1.73, 6.116], [5.171, 9.845, 7.402], [2.357, 2.608, 10.798], [8.015, 0.734, 6.932], [0.844, 2.901, 6.62], [8.918, 7.061, 12.846], [9.223, 9.119, 5.766], [2.683, 10.059, 7.548], [0.941, 3.118, 8.234], [0.06, 8.657, 9.454], [7.567, 8.299, 9.254], [2.395, 0.167, 6.061], [2.506, 6.309, 11.905], [8.667, 8.702, 12.578], [8.362, 2.306, 6.753], [2.122, 9.424, 11.935], [4.749, 7.971, 5.344], [0.517, 7.113, 5.882], [4.431, 6.442, 5.729], [9.097, 7.99, 9.665], [0.293, 8.938, 7.881], [10.331, 2.295, 10.412], [5.069, 9.499, 5.803], [9.897, 9.47, 17.997], [6.422, 1.965, 19.641], [3.852, 7.258, 18.291], [3.731, 9.166, 21.957], [4.848, 7.418, 22.246], [6.213, 0.415, 23.718], [0.404, 5.455, 17.574], [3.729, 5.671, 21.958], [4.846, 0.417, 22.243], [5.024, 0.466, 20.124], [3.318, 3.02, 16.624], [7.512, 9.16, 23.347], [3.731, 2.169, 21.956], [0.747, 7.879, 15.242], [8.981, 5.664, 21.958], [6.257, 2.161, 21.76], [8.656, 0.411, 23.769], [8.23, 2.593, 19.094], [9.392, 3.842, 18.063], [2.263, 9.165, 23.351], [1.048, 5.854, 19.544], [3.407, 3.918, 23.77], [4.945, 7.334, 20.126], [5.43, 3.902, 19.997], [8.656, 3.909, 23.767], [4.846, 3.919, 22.244], [8.66, 7.412, 23.775], [7.508, 2.16, 23.344], [1.524, 6.218, 15.923], [7.428, 7.668, 19.479], [7.316, 0.402, 16.114], [2.26, 2.167, 23.346], [3.746, 3.425, 14.72], [0.964, 3.917, 23.72], [8.982, 9.16, 21.957], [0.613, 9.172, 19.503], [5.119, 1.598, 14.835], [10.1, 7.412, 22.249], [10.096, 3.912, 22.244], [1.011, 9.156, 21.766], [7.511, 5.661, 23.347], [1.995, 0.143, 19.086], [6.169, 9.183, 19.62], [3.412, 7.419, 23.777], [1.178, 1.972, 19.636], [7.997, 5.271, 18.366], [10.228, 0.478, 20.186], [4.853, 9.024, 18.046], [6.259, 9.158, 21.762], [6.219, 7.412, 23.72], [4.166, 3.918, 18.256], [2.985, 2.626, 19.2], [6.214, 3.915, 23.718], [2.26, 5.667, 23.35], [1.995, 7.761, 18.894], [1.007, 2.161, 21.762], [5.62, 2.347, 17.808], [6.781, 2.291, 15.765], [6.258, 5.662, 21.762], [2.197, 4.787, 14.753], [1.008, 5.661, 21.764], [10.319, 7.344, 20.151], [0.121, 4.01, 19.942], [3.406, 0.418, 23.768], [8.98, 2.16, 21.954], [2.936, 5.388, 18.993], [0.969, 7.412, 23.725], [0.965, 0.417, 23.719], [5.577, 4.167, 15.368], [6.585, 5.916, 19.637], [5.357, 5.755, 17.988], [10.096, 0.411, 22.244], [5.98, 1.74, 12.947], [9.099, 0.758, 18.53], [10.265, 0.416, 15.194], [8.809, 6.71, 14.408], [3.27, 6.85, 16.444], [1.604, 9.887, 14.107], [4.386, 8.286, 11.817], [4.467, 3.086, 12.603], [9.066, 9.019, 15.897], [7.649, 2.356, 13.951], [5.563, 9.604, 15.003], [8.527, 3.509, 16.257], [6.877, 8.001, 15.908], [9.946, 2.328, 14.265], [3.642, 0.657, 17.584], [0.098, 2.144, 17.972], [0.263, 0.906, 12.589], [7.131, 5.788, 16.009], [7.372, 0.172, 19.166]]}, "structure_after_r2SCAN": {"cell_angstrom": [10.5, 10.5, 29.0], "elements": "Si O O Si O O Si O O O O O O O O O O O Si Si O Si O O O O Si Si O O Si O O Si Si O Si O Si Si O O O O Si Si O O O O O O O Si Si O O O Si Si Si O O Si O O O Si O O O Si O Hf Hf O Hf O O O Hf O O Hf O O O O O O Hf Hf Hf O O O O Hf O Hf Hf O O Hf Hf O O Hf O Hf Hf O Hf O Hf O Hf O O O O O Hf O O Hf O O O Hf O O O O O O O O O O O Hf O Hf Mg Mg O O O La O O La O La O O La La O O La O", "tags": "1101100101110010011011110110010001000101000001111001001000110110100010101112221221122122211212112222111212211222211211112211221211212112212211121111111111111111111", "positions_angstrom": [[3.465, 9.632, 11.327], [3.58, 6.801, 9.649], [6.627, 9.704, 5.367], [10.044, 0.856, 10.99], [7.606, 6.424, 12.056], [6.718, 4.893, 7.561], [4.509, 2.993, 8.274], [5.892, 2.896, 9.101], [7.6, 8.615, 7.659], [2.252, 2.28, 13.48], [5.166, 5.827, 11.458], [7.098, 9.408, 10.287], [5.556, 5.339, 5.224], [1.045, 4.351, 5.884], [3.999, 9.77, 9.809], [8.348, 3.036, 8.224], [1.243, 9.675, 5.498], [7.363, 4.654, 10.209], [0.993, 6.258, 11.084], [0.204, 8.68, 6.274], [3.2, 10.197, 15.453], [7.622, 9.882, 11.759], [3.792, 0.642, 11.981], [0.988, 7.466, 9.998], [4.457, 6.346, 7.343], [8.474, 0.723, 11.413], [3.873, 6.798, 11.237], [7.862, 9.688, 6.444], [9.864, 2.401, 6.187], [0.81, 4.778, 10.38], [4.021, 10.445, 8.383], [7.293, 3.114, 5.776], [2.915, 6.08, 5.25], [0.958, 3.224, 9.87], [3.371, 5.82, 8.406], [4.822, 3.277, 6.694], [7.117, 3.914, 8.804], [-0.054, 10.082, 10.079], [1.555, 5.878, 6.14], [6.667, 5.982, 10.839], [3.652, 4.265, 8.823], [3.831, 10.454, 5.263], [1.917, 5.953, 7.721], [3.85, 1.557, 8.473], [6.113, 4.17, 6.222], [3.045, 2.159, 12.054], [6.597, 7.012, 9.588], [10.275, 6.543, 12.12], [6.412, 10.341, 12.699], [1.891, 1.73, 6.116], [5.171, 9.845, 7.402], [2.228, 2.55, 10.688], [8.015, 0.734, 6.932], [0.844, 2.901, 6.62], [8.89, 7.128, 12.761], [9.223, 9.119, 5.766], [2.683, 10.059, 7.548], [0.941, 3.118, 8.234], [-0.002, 8.602, 9.425], [7.549, 8.266, 9.233], [2.395, 0.167, 6.061], [2.454, 6.266, 11.846], [8.62, 8.762, 12.51], [8.362, 2.306, 6.753], [1.997, 9.315, 11.771], [4.749, 7.971, 5.344], [0.517, 7.113, 5.882], [4.431, 6.442, 5.729], [9.065, 7.865, 9.62], [0.293, 8.938, 7.881], [10.174, 2.316, 10.273], [5.069, 9.499, 5.803], [9.89, 9.762, 17.644], [6.437, 2.272, 19.272], [3.826, 7.57, 17.887], [3.742, 9.489, 21.557], [4.859, 7.74, 21.846], [6.224, 0.737, 23.319], [0.372, 5.716, 17.218], [3.74, 5.994, 21.558], [4.857, 0.739, 21.844], [5.023, 0.769, 19.718], [3.216, 3.306, 16.354], [7.523, 9.483, 22.947], [3.742, 2.491, 21.556], [0.652, 8.089, 14.938], [8.992, 5.986, 21.558], [6.268, 2.483, 21.36], [8.667, 0.733, 23.369], [8.236, 2.886, 18.734], [9.377, 4.118, 17.667], [2.274, 9.487, 22.951], [1.026, 6.166, 19.163], [3.418, 4.241, 23.37], [4.931, 7.665, 19.724], [5.42, 4.223, 19.631], [8.667, 4.232, 23.368], [4.856, 4.242, 21.844], [8.672, 7.735, 23.375], [7.519, 2.482, 22.945], [1.475, 6.454, 15.588], [7.414, 7.969, 19.053], [7.187, 0.569, 15.858], [2.271, 2.489, 22.946], [3.624, 3.633, 14.449], [0.975, 4.24, 23.32], [8.993, 9.483, 21.557], [0.618, 9.488, 19.123], [4.958, 1.742, 14.664], [10.111, 7.735, 21.849], [10.107, 4.234, 21.845], [1.022, 9.478, 21.367], [7.522, 5.984, 22.947], [1.984, 0.47, 18.751], [6.172, 9.491, 19.211], [3.423, 7.742, 23.377], [1.146, 2.293, 19.252], [7.95, 5.525, 17.971], [10.21, 0.799, 19.793], [4.881, 9.312, 17.613], [6.27, 9.481, 21.363], [6.23, 7.735, 23.32], [4.126, 4.229, 17.925], [2.958, 2.966, 18.905], [6.225, 4.238, 23.318], [2.271, 5.99, 22.95], [1.969, 8.067, 18.479], [1.018, 2.483, 21.362], [5.601, 2.67, 17.462], [6.652, 2.442, 15.501], [6.269, 5.985, 21.362], [2.12, 5.012, 14.431], [1.02, 5.983, 21.364], [10.314, 7.662, 19.763], [0.085, 4.318, 19.564], [3.417, 0.741, 23.369], [8.991, 2.482, 21.554], [2.916, 5.722, 18.63], [0.98, 7.734, 23.325], [0.976, 0.739, 23.32], [5.45, 4.339, 15.037], [6.563, 6.224, 19.236], [5.317, 6.05, 17.612], [10.107, 0.734, 21.845], [5.821, 1.784, 12.747], [9.1, 1.052, 18.125], [10.053, 0.543, 14.894], [8.842, 6.768, 14.315], [3.24, 7.108, 16.053], [1.502, 10.077, 13.934], [4.314, 8.274, 11.827], [4.334, 3.104, 12.359], [8.937, 9.148, 15.653], [7.446, 2.506, 13.644], [5.384, 9.713, 14.85], [8.441, 3.667, 15.913], [6.774, 8.128, 15.563], [9.724, 2.439, 13.92], [3.635, 0.981, 17.276], [0.088, 2.445, 17.565], [0.325, 0.992, 12.359], [7.018, 5.912, 15.657], [7.38, 0.481, 18.808]]}, "run_times": ["melt and quench of 2 cells with the learned potential PET-MAD, 64 runs (163 atoms): 2,056 to 5,463 s each on 4 vCPUs (AMD EPYC, Intel Xeon).", "r²SCAN relaxation, 126 runs (163 atoms): 130 to 1,142 s each on 16 vCPUs (AMD EPYC, Intel Xeon).", "HSE06 single point, 4 runs (163 atoms): 418 to 1,018 s each on 16 vCPUs (AMD EPYC, Intel Xeon)."]}